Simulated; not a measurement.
{"formula": "BaW4O12", "space_group": "Im-3m", "property": "band gap", "method": {"name": "HSE06, without phonons or spin–orbit coupling", "program": "dft", "known_error": "In our tests HSE06 left no gap in two magnets that are measured to have one of about 1 eV or more."}, "notes": ["The calculation keeps the crystal's symmetry, so it could miss a gap that needs orbitals or charges to order, or atoms to pair.", "The remaining notes are on the crystal's structure and ground state.", "r²SCAN+U can choose the wrong magnetic order, or give one to a crystal that really has none."], "caution": "The crystal's structure or ground state is in some doubt; see the notes after the results.", "structure": {"cell": {"a": 7.732}, "sites": [["Ba", "2a", 0, 0, 0], ["W", "8c", 0.25, 0.25, 0.25], ["O", "24h", 0, 0.2486, 0.2486]], "relaxed_in": "r²SCAN+U (U = 3 eV on W)", "starting_structure": "a calculated one from the Alexandria database"}, "values": {"band_gap_eV": 0.0}, "ground_state": {"method": "r²SCAN+U", "program": "dft", "energy_above_hull_meV_per_atom": 67, "band_gap_eV": 0.0, "band_gap_with_spin_orbit_eV": 0.0, "magnetic_order": "ferromagnetic", "kind_of_order_is_decided_in_this_method": false}, "notes_on_the_results": {"notes": ["Neither spin has a gap at the Fermi level in HSE06.", "The remaining notes are on the crystal's structure and ground state.", "One compound that might be among its lowest competing phases, W₈O₂₁ (from the Materials Project, space group Pbam, with 116 atoms in its primitive cell), went uncalculated, so the energy above the hull may be too low.", "The ground state's Fermi level lies about 1.4 eV above a gap of about 0.8 eV, with 2 electrons between them for every 17 atoms.", "The crystal comes out as a metal with its U, which suits insulators: a U favours moments, and an order of charges or orbitals that would open a gap can be missed.", "The moments vanish in a run with spin–orbit coupling, so the magnetic order that is given may exist only without it."]}, "run_times": {"this_property": ["HSE06 single point, 2 runs (17 atoms, 4×4×4 k-mesh, spin-polarised): 73 to 75 s each on 16 vCPUs (AMD EPYC).", "PBEsol+U single point, 2 runs (17 atoms, 3×3×3 k-mesh, spin-polarised): 6 to 8 s each on 4 vCPUs (AMD EPYC).", "PBEsol+U search for the lowest filling of the orbitals (17 atoms, 3×3×3 k-mesh, spin-polarised, light settings): 14 s on 4 vCPUs (AMD EPYC).", "Together these used 41 vCPU-minutes."]}}